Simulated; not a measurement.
{"formula": "Ca3Pt4Ga4", "space_group": "I-43m", "property": "relaxed structure and formation energy", "method": {"name": "r²SCAN", "program": "our DFT code", "known_error": "On alloys and other crystals with few anions or none in our tests, it missed measured formation enthalpies by 0.05 eV per atom and volumes by 1.5% on average. Its competing phases and elements may have used any of our builds. Put on one zero, their energies agreed within 0.13 meV per atom in nine of ten, but about one magnetic run in fifty ended in another state."}, "notes": ["A learned potential took the relaxation's first steps, and DFT finished it. No distortion of lower symmetry was looked for, except any that an order of spins or orbitals brings, so the crystal may be unstable against one.", "The values with spin–orbit coupling rest on a further run, with no atom moved. All the others leave it out. In our tests on six compounds, our DFT code and VASP differed by 0.01 eV per atom on average in the coupling's effect on the formation energy.", "The hull is built from a list of measured and predicted phases of these elements, in the same method. Most of those were relaxed by a learned potential and then loosely by DFT, which in a few left the potential's cell as it was.", "In our tests the cohesive energies of 22 transition metals missed by 0.4 eV per atom on average, and a compound carries its elements' errors in proportion.", "The states at the Fermi level are averaged over about 0.1 eV.", "The formation energy is relative to fcc Ca, fcc Pt and α-Ga.", "Our list of phases has no other structure of this formula, so none was compared."], "values": {"formation_energy_eV_per_atom": -0.923, "energy_above_hull_meV_per_atom": 50, "cohesive_energy_eV_per_atom": 4.59, "band_gap_eV": 0.0, "states_at_fermi_level_per_eV_per_atom": 0.27, "unenhanced_sommerfeld_coefficient_mJ_per_K2_per_mol_of_atoms": 0.63, "density_g_per_cm3": 8.58, "volume_Å3_per_atom": 20.74, "magnetic_order": "none", "formation_energy_with_spin_orbit_eV_per_atom": -0.903, "band_gap_with_spin_orbit_eV": 0.0, "states_at_fermi_level_with_spin_orbit_per_eV_per_atom": 0.28, "dimensions_of_bonding": 3, "is_polar": false, "nearest_neighbours_Å": {"Pt–Ga": 2.37, "Ca–Ga": 3.15}, "neighbours": {"Ca": "8 Ga (4 at 3.15 and 4 at 3.71 Å), 4 Pt at 3.17 Å and 4 Ca at 3.85 Å", "Pt": "4 Ga (1 at 2.37 and 3 at 2.54 Å), 3 Pt at 2.98 Å and 3 Ca at 3.17 Å", "Ga": "4 Pt (1 at 2.37 and 3 at 2.54 Å) and 6 Ca (3 at 3.15 and 3 at 3.71 Å)"}, "lowest_mixture_of_other_formulas": [{"formula": "CaPtGa", "space_group": "Pnma", "share_of_atoms": 0.545, "formation_energy_eV_per_atom": -0.989, "structure_is_from": "the Materials Project"}, {"formula": "CaPt2Ga2", "space_group": "P4/nmm", "share_of_atoms": 0.455, "formation_energy_eV_per_atom": -0.955, "structure_is_from": "OQMD"}], "energy_above_that_mixture_meV_per_atom": 50}, "structure": {"cell": {"a": 7.699}, "sites": [["Ca", "6b", 0, 0.5, 0.5], ["Pt", "8c", 0.1367, 0.1367, 0.1367], ["Ga", "8c", 0.3141, 0.3141, 0.3141]], "relaxed_in": "r²SCAN", "before_relaxation": {"source": "a calculated one from the Alexandria database", "space_group": "I-43m", "cell": {"a": 7.772}, "sites": [["Ca", "6b", 0, 0.5, 0.5], ["Pt", "8c", 0.1372, 0.1372, 0.1372], ["Ga", "8c", 0.3146, 0.3146, 0.3146]]}}, "notes_on_the_results": {"notes": ["The relaxed crystal is itself among the listed phases, one built by analogy with a form of Ca₃Ni₄Ga₄.", "No lower state came from starting with parallel spins.", "Its electrons could fill whole bands, but these overlap the next by at least 1.21 eV."]}, "run_times": {"relaxation_and_ground_state": ["The learned potential PET-MAD, first guess at the structure, which DFT may not use (11 atoms): 16 s on 4 vCPUs (Intel Xeon).", "Our DFT code, r²SCAN single point, 5 runs (11 atoms): from 9 s (6×6×6 k-mesh, light settings) to 18 s (8×8×8 k-mesh) on 4 vCPUs (AMD EPYC), summing to 77 s.", "Our DFT code, r²SCAN relaxation (11 atoms, 6×6×6 k-mesh, 4 steps): 18 s on 4 vCPUs (AMD EPYC).", "Our DFT code, r²SCAN single point with band energies (11 atoms, 6×6×6 k-mesh, bands at 50 k-points): 33 s on 4 vCPUs (AMD EPYC).", "Our DFT code, r²SCAN single point with density of states (11 atoms, 5×5×5 k-mesh, 10×10×10 k-mesh for the density of states): 21 s on 4 vCPUs (AMD EPYC).", "Our DFT code, r²SCAN+SOC single point with density of states (11 atoms, 5×5×5 k-mesh, 10×10×10 k-mesh for the density of states): 23 s on 16 vCPUs (AMD EPYC).", "Together these used 17 vCPU-minutes."]}}